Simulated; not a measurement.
{"formula": "Ca3RhN3", "space_group": "Cmcm", "property": "Bader charges", "method": {"name": "r²SCAN, with Bader's analysis of the density", "program": "our DFT code", "known_error": "In our tests on over 100 crystals, our DFT code's and VASP's mean charges of an element differed by 0.01 e in the median, and by about 0.3 e at most, in perchlorates, where our DFT code's match a calculation with all the electrons."}, "notes": ["A Bader charge is not an oxidation state: in a salt it's usually smaller, and in an alloy it also counts how the atoms share the space.", "Our own script averages the atoms' charges, and gives any maximum of the density on a bond between two like atoms of a non-metal or metalloid to those atoms.", "Electrons between the atoms, as in an electride, count as an atom's unless the density has a maximum there."], "values": {"mean_charges_e": {"Ca": 1.43, "Rh": 0.28, "N": -1.53}, "mean_basin_volumes_Å3": {"Ca": 12.8, "Rh": 21.8, "N": 16.2}}, "structure": {"cell": {"a": 8.49, "b": 10.347, "c": 4.955}, "sites": [["Ca", "4c", 0, 0.1066, 0.25], ["Ca", "8g", 0.2153, 0.3842, 0.25], ["Rh", "4c", 0, 0.6957, 0.25], ["N", "4c", 0, 0.8798, 0.25], ["N", "8g", 0.2052, 0.6213, 0.25]], "relaxed_in": "r²SCAN", "starting_structure": "a calculated one from the Open Quantum Materials Database"}, "ground_state": {"method": "r²SCAN", "program": "our DFT code", "energy_above_hull_meV_per_atom": 11, "magnetic_order": "none"}, "run_times": {"this_property": ["Our DFT code, r²SCAN single point with Bader charges (14 atoms, 432 k-points): 11 s on 16 vCPUs (AMD EPYC)."]}}